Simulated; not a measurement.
{"formula": "Sr2PtGa3Al4", "space_group": "P-4m2", "property": "orbital make-up of the electronic states", "method": {"name": "r²SCAN, with Löwdin's projections of the states", "program": "our DFT code", "known_error": "In our tests on 61 crystals, our DFT code and VASP agreed within 0.05 eV on a centre and 1 point on a share nine times in ten, but another choice of orbitals often changes a share by 10 to 60% of itself, and typically moves a centre by 0.1 eV, or by 0.3 for an early metal's d and 0.7 for a metal's p."}, "notes": ["Our DFT code projects the states on free atoms' orbitals, made orthogonal by Löwdin's method, and our own script averages over energy, so counts and shares are approximate.", "A shell's centre is the mean energy of the middle 80% of its filled states, over all its element's atoms, and its marks are the means around their 10% and 90% points. Its count includes its share of the bonds, so a formally empty shell has one too.", "Energies are from the Fermi level, and states are counted down to −12 eV, or −17 for Ga 4s, Ga 4p and Al 3p. A shell may have gaps between its marks, so its centre is a mean and needn't be a level. Weight in a distant band can pull a mark far out, and the centre too.", "Densities of states are of both spins, and are converged to about 5%, except beside narrow peaks and in dips. Those at the Fermi level are averaged over about 0.1 eV, so beside a steep edge they take in its tail.", "The rest of the states lies in shells that aren't named, such as most elements' outer s, or in no orbital, as between the atoms. Most metals' empty p shells aren't projected on, so their neighbours' counts and shares take in part of that weight.", "The empty d shell of Sr is projected on for the shares, and not for the counts.", "The d shell of Sr is wide enough to take in part of the neighbours' states, so its weight at the Fermi level can be too high.", "These states are calculated without spin–orbit coupling, which would split Pt 5d."], "values": {"filled_shells": {"Pt 5d": {"electrons_per_atom": 9.1, "centre_eV": -3.56, "lower_mark_eV": -4.9, "upper_mark_eV": -1.8}, "Ga 4s": {"electrons_per_atom": 1.1, "centre_eV": -6.78, "lower_mark_eV": -9.2, "upper_mark_eV": -2.4}, "Ga 4p": {"electrons_per_atom": 2.6, "centre_eV": -2.94, "lower_mark_eV": -6.5, "upper_mark_eV": -0.6}, "Al 3p": {"electrons_per_atom": 2.2, "centre_eV": -3.4, "lower_mark_eV": -8.0, "upper_mark_eV": -0.6}}, "states_at_the_fermi_level_per_eV_per_atom": 0.3, "mean_states_per_eV_per_atom_in_ranges_from_the_fermi_level": {"−1.5 to 0 eV": 0.38, "−0.3 to 0 eV": 0.3, "0 to 0.3 eV": 0.29, "0 to 1.5 eV": 0.28}, "shares_at_the_fermi_level_percent": {"Al 3p": 28, "Ga 4p": 25, "Sr 4d": 22, "Pt 5d": 7, "Ga 4s": 3, "the rest": 15}, "states_at_the_fermi_level_per_eV_per_atom_of_its_element": {"Sr 4d": 0.32, "Pt 5d": 0.22, "Ga 4s": 0.027, "Ga 4p": 0.25, "Al 3p": 0.21}}, "structure": {"cell": {"a": 4.332, "c": 10.99}, "sites": [["Sr", "2g", 0, 0.5, 0.2439], ["Pt", "1a", 0, 0, 0], ["Ga", "1b", 0.5, 0.5, 0], ["Ga", "2g", 0, 0.5, 0.6399], ["Al", "1c", 0.5, 0.5, 0.5], ["Al", "1d", 0, 0, 0.5], ["Al", "2g", 0, 0.5, 0.8786]], "relaxed_in": "r²SCAN", "starting_structure": "a calculated one from the Alexandria database"}, "ground_state": {"method": "r²SCAN", "program": "our DFT code", "energy_above_hull_meV_per_atom": 95, "magnetic_order": "none"}, "notes_on_the_results": {"notes": ["Within 1.5 eV of the Fermi level the density of states, per eV and atom and averaged over about 0.1 eV, is highest (0.53) at −0.60 eV. Within 1.5 eV of the Fermi level it is lowest (0.23) at +1.00 eV."]}, "run_times": {"this_property": ["Our DFT code, r²SCAN single point with density of states, 2 runs (10 atoms, 256 k-points, 1,350-point k-mesh for the density of states): 18 to 20 s each on 16 vCPUs (AMD EPYC).", "Of these, the runs added for the analysis of the shells (methods run: r²SCAN) used 4.8 vCPU-minutes.", "Of these, the runs added for the analysis of the Fermi level (methods run: r²SCAN) used 5.3 vCPU-minutes.", "A calculation may also rest on runs that weren't added for it."]}}